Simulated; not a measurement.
{"formula": "Bi4SnS7", "space_group": "P2_1/m", "property": "Bader charges", "method": {"name": "r²SCAN+rVV10, with Bader's analysis of the density", "program": "our DFT code", "known_error": "In our tests on over 100 crystals, our DFT code's and VASP's mean charges of an element differed by 0.01 e in the median, and by about 0.3 e at most, in perchlorates, where our DFT code's match a calculation with all the electrons."}, "notes": ["Sites are numbered by element in the order of the structure's list, and are given only where an element's atoms differ by 0.05 e or more.", "A Bader charge is not an oxidation state: in a salt it's usually smaller, and in an alloy it also counts how the atoms share the space.", "Our own script averages the atoms' charges, and gives any maximum of the density on a bond between two like atoms of a non-metal or metalloid to those atoms.", "The values leave out spin–orbit coupling.", "The remaining notes are on the crystal's structure and ground state.", "The ground state's two gaps alone don't show whether spin–orbit coupling has inverted the bands.", "Without spin–orbit coupling, the gap in r²SCAN+rVV10 of a compound of Pb, Bi or Po can be far wider than the real one, as it is in PbTe and Bi₂Te₃.", "With spin–orbit coupling a gap in r²SCAN+rVV10 is usually too narrow, unless the bands are inverted, so it needn't be nearer the real one than the gap without."], "structure": {"cell": {"a": 11.091, "b": 4.001, "c": 14.211, "beta": 104.75}, "sites": [["Bi", "2e", 0.0599, 0.25, 0.1145], ["Bi", "2e", 0.3306, 0.25, 0.5128], ["Bi", "2e", 0.3381, 0.25, 0.9486], ["Bi", "2e", 0.921, 0.25, 0.3683], ["Sn", "2e", 0.6111, 0.25, 0.7754], ["S", "2e", 0.0547, 0.25, 0.8218], ["S", "2e", 0.2396, 0.25, 0.2657], ["S", "2e", 0.252, 0.25, 0.6781], ["S", "2e", 0.5255, 0.25, 0.3992], ["S", "2e", 0.5179, 0.25, 0.1122], ["S", "2e", 0.7676, 0.25, 0.9565], ["S", "2e", 0.8853, 0.25, 0.5415]], "relaxed_in": "r²SCAN+rVV10", "starting_structure": "a guess, made by putting other elements into another crystal's structure, and relaxing or resizing it with learned potentials"}, "values": {"mean_charges_e": {"Bi": 1.32, "Sn": 1.12, "S": -0.92}, "charges_of_unlike_sites_e": {"Bi1": 1.24, "Bi2": 1.35, "Bi3": 1.37, "Bi4": 1.33, "S1": -0.9, "S2": -0.89, "S3": -0.85, "S4": -0.9, "S5": -0.92, "S6": -1.02, "S7": -0.93}, "mean_basin_volumes_Å3": {"Bi": 22.9, "Sn": 22.5, "S": 27.2}}, "ground_state": {"method": "r²SCAN+rVV10", "program": "our DFT code", "energy_above_hull_meV_per_atom": 26, "magnetic_order": "none"}, "run_times": {"this_property": ["Our DFT code, r²SCAN+rVV10 single point with Bader charges (24 atoms, 72 k-points): 28 s on 16 vCPUs (AMD EPYC)."]}}